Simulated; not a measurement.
{"material": "amorphous Ta₅₇Ga₃₁Hf₁₂ oxide", "family": "optical oxide films and glasses", "design": {"base": "Ta", "second": "Hf", "second_percent": 12, "third": "Ga", "third_percent": 31, "fourth": null, "fourth_percent": 0}, "nominal_atomic_percent": {"Ga": 9.9, "Hf": 3.83, "O": 68.05, "Ta": 18.21}, "method": "One cell of this glass, which learned potentials quenched from the melt and DFT then relaxed. One cell's values scatter about the glass's. Springs kept the hot anions from pairing. So fast a quench leaves more disorder than a real glass has, and the composition may really crystallise or unmix. VASP then calculated the cells in r²SCAN+rVV10 at one k-point, without spin. A cell counts as relaxed if no force is over 0.15 eV/Å. A learned potential proposes how the ions follow a strain or a field, and directions in which it slides are pinned. That can leave one cell's modulus a fifth too high. The moduli are Voigt's averages, an upper bound. Neighbours are counted within 1.32 times the cation's usual distance to its three nearest anions, and their means are over the cations. The mean bond length averages each kind of bond's median. The formation energy is from the elements' crystals and molecules, whose runs had their own cutoff and k-meshes, with no correction. The electrons' responses are plain r²SCAN's. The spectrum is of independent electrons on a finer mesh, with the empty bands raised by HSE06's shift. Tauc's line is fitted where α is 30,000 to 200,000 per cm, and no gap is given where it ends well below the cells' lowest transitions. The index is at 633 nm, from ε∞ in a finite field, with that spectrum's dispersion.", "check_against_measurements": {"summary": "Against measurements on dense films and bulk glasses of oxides and oxynitrides, this method's mean error, and its root-mean-square error in a change, were: density 1% low and 5% (45 cases); Young's modulus 18% low and 21% (29 cases); index 1% high and 3% (34 cases); dielectric constant κ 3% low and 37% (76 cases); Tauc gap 13% low and 23% (31 cases, and 1 with no value). Over amorphous materials of all sorts, they were 1% high and 2% for 50 bond lengths, and 1% high and 13% for 53 coordination numbers. No formation energy or thermal conductivity was compared.", "properties": {"density": {"bar": "met", "least_change_taken_as_resolved": "12%"}, "Young's modulus": {"bar": "missed, with an error in a change of 21% (23% among films), against a bar of 11% and 64% for predicting no change", "least_change_taken_as_resolved": "26%"}, "refractive index": {"bar": "missed, with an error in a change of 4.1% among films, against a bar of 3.5% and 19% for predicting no change", "least_change_taken_as_resolved": "7%"}, "dielectric constant κ": {"bar": "missed, with an error in a change of 37% (45% among films), against a bar of 15% and 90% for predicting no change", "least_change_taken_as_resolved": "57%"}, "Tauc gap": {"bar": "missed, with an error in a change of 23%, against a bar of 9% and 39% for predicting no change", "least_change_taken_as_resolved": "26%"}, "mean bond length": {"bar": "missed, with an error in a change of 2.7% among films, against a bar of 2% and 22% for predicting no change", "least_change_taken_as_resolved": "4%"}, "mean coordination number": {"bar": "missed, with an error in a change of 13% (15% among films), against a bar of 10% and 69% for predicting no change", "least_change_taken_as_resolved": "17%"}}}, "atoms_in_the_cell": {"Ga": 10, "Hf": 4, "O": 68, "Ta": 18}, "density_g_per_cm3": 7.459, "youngs_modulus_gpa": 115.562, "mean_coordination": 5.5, "mean_bond_length_angstrom": 1.978, "formation_energy_ev_per_atom": -2.849, "bulk_modulus_gpa": 86.875, "shear_modulus_gpa": 45.202, "failures": [], "structure_from_the_learned_potential": {"cubic_cell_side_angstrom": 10.907, "positions_angstrom": {"Ga": [[9.494, 10.295, 7.127], [3.18, 2.158, 8.738], [7.507, 0.363, 5.074], [6.779, 1.38, 8.256], [6.064, 5.707, 8.38], [0.856, 7.349, 1.122], [10.254, 7.628, 6.959], [7.212, 8.443, 2.318], [10.034, 7.924, 3.398], [2.726, 1.354, 0.882]], "Hf": [[4.443, 8.973, 5.361], [5.566, 3.003, 10.844], [0.602, 5.359, 8.692], [2.014, 9.988, 7.425]], "O": [[0.121, 3.44, 1.531], [4.003, 4.531, 0.346], [4.194, 5.29, 3.16], [10.209, 6.443, 2.111], [7.672, 2.909, 7.709], [4.293, 1.393, 4.167], [9.332, 10.905, 5.295], [0.187, 2.575, 4.861], [10.151, 2.411, 10.134], [2.839, 2.497, 6.894], [0.526, 5.33, 4.523], [7.9, 8.416, 0.594], [10.772, 7.743, 5.097], [6.391, 10.082, 1.599], [6.79, 1.282, 10.162], [6.409, 1.66, 5.886], [8.536, 2.98, 1.323], [5.684, 2.033, 1.849], [5.576, 8.723, 6.96], [1.894, 5.862, 1.553], [2.533, 2.947, 1.73], [8.366, 2.734, 4.65], [1.751, 0.877, 8.663], [3.607, 0.024, 1.709], [2.97, 9.103, 8.986], [4.135, 9.475, 3.395], [7.151, 1.095, 3.343], [4.526, 6.705, 8.556], [4.941, 1.595, 8.021], [6.405, 4.199, 4.082], [6.098, 9.693, 9.52], [9.941, 0.998, 7.831], [10.636, 7.829, 10.676], [6.003, 4.221, 9.403], [1.495, 10.829, 3.456], [8.993, 0.246, 0.464], [8.591, 9.342, 9.41], [0.107, 9.241, 7.605], [10.018, 1.067, 2.847], [5.02, 3.595, 6.012], [6.067, 10.181, 4.54], [1.86, 3.486, 9.56], [8.907, 4.755, 6.023], [6.392, 4.345, 1.4], [1.015, 0.203, 6.036], [3.079, 5.511, 5.583], [8.453, 8.707, 3.545], [8.609, 8.575, 6.842], [3.893, 1.887, 10.432], [0.96, 6.507, 7.043], [0.072, 3.731, 7.649], [2.433, 8.496, 0.821], [2.592, 8.393, 6.161], [8.942, 4.552, 3.121], [5.147, 7.14, 4.964], [0.073, 5.053, 10.677], [7.526, 10.787, 7.388], [0.993, 0.803, 0.665], [2.346, 7.753, 3.695], [7.24, 7.122, 8.834], [8.481, 5.783, 0.054], [6.306, 6.906, 2.444], [3.726, 10.733, 6.349], [4.693, 7.174, 0.374], [0.441, 8.741, 2.37], [2.105, 6.282, 9.758], [9.823, 6.548, 8.502], [6.416, 5.4, 6.562]], "Ta": [[1.704, 6.793, 5.214], [3.489, 7.524, 9.832], [5.112, 5.762, 1.606], [0.113, 0.737, 4.515], [7.388, 10.324, 10.817], [2.36, 9.387, 2.516], [9.645, 4.828, 1.227], [7.174, 3.589, 6.071], [8.949, 7.458, 10.094], [4.322, 1.714, 6.106], [7.29, 2.99, 2.836], [7.02, 8.889, 8.017], [0.207, 2.129, 8.612], [10.246, 1.565, 1.055], [9.994, 4.141, 4.68], [4.865, 5.328, 4.979], [5.246, 0.306, 2.949], [2.007, 4.3, 0.582]]}}, "structure_relaxed_by_dft": {"cubic_cell_side_angstrom": 10.862, "positions_angstrom": {"Ga": [[9.451, 10.208, 7.131], [3.183, 2.172, 8.71], [7.472, 0.324, 5.101], [6.751, 1.378, 8.206], [6.003, 5.674, 8.323], [0.84, 7.338, 1.087], [10.175, 7.545, 6.91], [7.171, 8.424, 2.313], [9.99, 7.921, 3.37], [2.718, 1.369, 0.869]], "Hf": [[4.352, 8.923, 5.29], [5.579, 2.982, 10.806], [0.619, 5.303, 8.652], [2.006, 9.936, 7.42]], "O": [[0.13, 3.435, 1.543], [4.005, 4.525, 0.356], [4.176, 5.252, 3.138], [10.134, 6.438, 2.088], [7.653, 2.91, 7.68], [4.263, 1.413, 4.125], [9.312, 10.858, 5.312], [0.237, 2.594, 4.847], [10.195, 2.413, 10.115], [2.806, 2.498, 6.873], [0.53, 5.339, 4.437], [7.85, 8.368, 0.57], [10.733, 7.735, 5.067], [6.363, 10.047, 1.568], [6.785, 1.278, 10.108], [6.367, 1.686, 5.838], [8.518, 2.941, 1.294], [5.692, 2.017, 1.844], [5.482, 8.69, 6.899], [1.864, 5.853, 1.577], [2.54, 2.946, 1.748], [8.369, 2.717, 4.639], [1.765, 0.859, 8.685], [3.602, 0.034, 1.693], [2.994, 9.109, 8.975], [4.174, 9.409, 3.307], [7.141, 1.063, 3.349], [4.479, 6.683, 8.523], [4.909, 1.543, 7.976], [6.361, 4.132, 4.071], [6.041, 9.666, 9.454], [9.808, 0.944, 7.918], [10.579, 7.822, 10.596], [5.953, 4.175, 9.33], [1.534, 10.769, 3.532], [8.966, 0.238, 0.471], [8.535, 9.312, 9.332], [0.113, 9.151, 7.576], [9.996, 1.082, 2.877], [4.995, 3.609, 6.056], [6.015, 10.131, 4.533], [1.876, 3.505, 9.516], [8.885, 4.773, 5.979], [6.4, 4.318, 1.394], [0.97, 0.288, 6.127], [3.047, 5.456, 5.561], [8.43, 8.761, 3.519], [8.54, 8.507, 6.797], [3.91, 1.881, 10.397], [0.936, 6.432, 6.995], [0.051, 3.689, 7.602], [2.448, 8.441, 0.785], [2.56, 8.332, 6.195], [8.873, 4.531, 3.094], [5.102, 7.111, 4.926], [0.076, 5.043, 10.635], [7.447, 10.732, 7.286], [1.001, 0.738, 0.725], [2.377, 7.796, 3.716], [7.179, 7.09, 8.792], [8.427, 5.735, 0.022], [6.321, 6.856, 2.487], [3.655, 10.691, 6.271], [4.736, 7.169, 0.373], [0.452, 8.737, 2.338], [2.098, 6.259, 9.742], [9.767, 6.478, 8.467], [6.41, 5.421, 6.503]], "Ta": [[1.7, 6.765, 5.192], [3.475, 7.525, 9.83], [5.124, 5.74, 1.605], [0.123, 0.748, 4.542], [7.366, 10.266, 10.744], [2.367, 9.386, 2.475], [9.591, 4.804, 1.211], [7.165, 3.598, 6.042], [8.892, 7.404, 10.022], [4.293, 1.715, 6.064], [7.286, 2.956, 2.83], [6.931, 8.841, 7.946], [0.215, 2.076, 8.55], [10.214, 1.553, 1.069], [9.972, 4.132, 4.636], [4.84, 5.297, 4.965], [5.244, 0.302, 2.941], [2.012, 4.304, 0.59]]}}, "run_times": ["melt and quench on the learned potential PET-MAD-S 1.6, 2 runs (100 atoms): 7,880 to 9,189 s each on 4 vCPUs (AMD EPYC).", "r²SCAN+rVV10 relaxation in VASP, 6 runs (97 to 101 atoms): 719 to 5,386 s each on 16 vCPUs (AMD EPYC, Intel Xeon).", "r²SCAN response to a field in VASP, 4 runs (97 to 100 atoms): 1,917 to 2,925 s each on 16 vCPUs (AMD EPYC, Intel Xeon).", "r²SCAN+rVV10 force constants in VASP, 4 runs (97 to 100 atoms): 1,024 to 1,489 s each on 16 vCPUs (AMD EPYC, Intel Xeon).", "r²SCAN+rVV10 elastic constants in VASP, 6 runs (97 to 101 atoms): 1,831 to 3,089 s each on 16 vCPUs (AMD EPYC, Intel Xeon).", "HSE06 levels in VASP, 4 runs (97 to 100 atoms): 267 to 425 s each on 16 vCPUs (AMD EPYC, Intel Xeon).", "r²SCAN optical spectrum in VASP, 4 runs (97 to 100 atoms): 642 to 1,072 s each on 16 vCPUs (AMD EPYC, Intel Xeon).", "melt and quench on the learned potential PET-MAD-S 1.6 (with VASP's single points, to correct its pressure), 4 runs (97 to 101 atoms): 6,097 to 8,387 s each on 4 vCPUs (AMD EPYC, Intel Xeon).", "r²SCAN response to a field in VASP (again, by damped steps, as the Born charges had missed their sum rule) (97 atoms): 3,124 s on 16 vCPUs (AMD EPYC)."]}